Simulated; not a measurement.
{"formula": "AgGaSeS", "space_group": "Cc", "property": "surface energy and band edges", "of": {"face": "(1 1 0)", "terminations": ["S, with Ga at 0.44 Å beneath it as cut", "Ag, with Se at 0.82 Å beneath it as cut"]}, "method": {"name": "r²SCAN on a slab, with HSE06 for the band edges that are marked so", "program": "dft", "known_error": "In our tests on ten faces, ionisation energies were on average 0.4 eV off in HSE06 and 0.8 in r²SCAN, and up to 1.1 and 1.7 too low (MgO), and seven faces' affinities 0.3 and 0.4 eV off on average, and up to 0.9 and 1.2; the surface energy is untested."}, "notes": ["The cut breaks 8.4 Ag–S (2.53 to 2.55 Å) and 2.8 Ga–Se (2.41 Å) bonds per nm², for the two new faces together.", "The slab's two sides differ, so its energy and stress are their means, and any pair of numbers is in the order of the terminations.", "The slab is bare and stoichiometric. A learned potential (PET-OMat) chose its cut and starting positions, from which r²SCAN relaxed it, with its middle held. A reconstruction may have been missed.", "The remaining notes are on the crystal's structure and ground state.", "r²SCAN puts Cu's and Ag's filled d levels too high, so such a compound's gap is typically 0.6 to 1.1 eV too narrow, and can close."], "caution": "Some of these results are doubtful; see the notes after them.", "structure": {"cell": {"a": 8.315, "b": 8.338, "c": 6.71, "beta": 127.41}, "sites": [["Ag", "4a", 0, 0.1449, 0], ["Ga", "4a", 0.0147, 0.3787, 0.5024], ["Se", "4a", 0.1504, 0.1361, 0.746], ["S", "4a", 0.1206, 0.3995, 0.2571]], "relaxed_in": "r²SCAN", "starting_structure": "a calculated one from the Materials Project", "slab": {"atoms": 32, "thickness_A": 20.7, "surface_cell": {"a": 5.89, "b": 6.71, "gamma": 115.4}}}, "values": {"mean_surface_energy_J_per_m2": 0.42, "ionisation_energy_eV": [6.03, 5.45], "electron_affinity_eV": [4.83, 4.25], "ionisation_energy_hse06_eV": [6.45, 5.82], "electron_affinity_hse06_eV": [4.64, 4.01], "mean_tensile_surface_stress_averaged_over_directions_N_per_m": -0.1, "outer_atoms_move_out_from_slab_middle_A": [{"S": -0.07}, {"Ag": -0.9}]}, "ground_state": {"method": "r²SCAN", "program": "dft", "energy_above_hull_meV_per_atom": 3, "magnetic_order": "none"}, "notes_on_the_results": {"notes": ["Relaxing moves Ag atoms by up to 1.1 Å, so the values are of a face that has rearranged, and may no longer end as it was cut.", "Another cut of this face gives 0.39 J/m², as the mean of its two sides."]}, "run_times": {"this_property": ["The learned potential PET-OMat, first guess at the structure, which DFT may not use (8 atoms): 13 s on 4 vCPUs (AMD EPYC).", "The learned potential PET-OMat, screening and relaxations of candidate slabs, 3 runs (at most 128 atoms): from 95 s (1 face) to 7.2 min (13 faces) on 16 vCPUs (AMD EPYC), summing to 10 min.", "r²SCAN relaxation in a fixed cell, 4 runs (24 atoms, 9 k-points, cell with vacuum, 5 steps): 41 to 69 s each on 4 vCPUs (Intel Xeon 6975P-C), summing to 3.6 min.", "r²SCAN single point, 7 runs: from 12 s (8 atoms, 60 k-points) to 49 s (24 atoms, 12 k-points, cell with vacuum) on 4 vCPUs, summing to 3.5 min.", "r²SCAN relaxation in a fixed cell, 8 runs (9 k-points, cell with vacuum): from 13 s (24 atoms, 4 steps) to 62 s (40 atoms, 5 steps) on 16 vCPUs, summing to 3.7 min.", "r²SCAN single point, 11 runs (cell with vacuum): from 12 s (24 atoms, 12 k-points) to 36 s (40 atoms, 9 k-points) on 16 vCPUs, summing to 3.3 min.", "r²SCAN single point, 7 runs (24 atoms, cell with vacuum): from 15 s to 48 s (both of those: 6 k-points) on 4 vCPUs, summing to 3.6 min.", "r²SCAN single point with band energies, 6 runs (cell with vacuum): from 30 s (32 atoms, 12 k-points, bands at 29 k-points) to 94 s (40 atoms, 9 k-points, bands at 20 k-points) on 16 vCPUs, summing to 7.1 min.", "r²SCAN single point with band energies, 2 runs (8 atoms, bands at 1 k-point): 13 s (45 k-points) and 15 s (75 k-points) on 4 vCPUs (Intel Xeon).", "HSE06 single point with band energies (8 atoms, 75 k-points, bands at 3 k-points): 33 s on 16 vCPUs (AMD EPYC).", "HSE06 single point, 6 runs (24 atoms, cell with vacuum): from 23 s (4 k-points) to 1.9 min (6 k-points) on 16 vCPUs, summing to 4.7 min.", "Together these used 8.7 vCPU-hours.", "These runs were for 6 cuts of its faces together."]}}